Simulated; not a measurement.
{"formula": "YAuSi", "space_group": "P6_3/mmc", "property": "electric field gradients and quadrupole couplings", "method": {"name": "r²SCAN", "program": "dft", "known_error": "These runs use's own PAW data, which differ from the ground state's."}, "notes": ["The gradients are for atoms at rest. Vzz is the tensor's principal value of largest size. A coupling is the size of eQVzz/h, for the isotope's tabulated quadrupole moment Q (Stone, IAEA, INDC(NDS)-0833, 2021).", "Spin–orbit coupling is left out, which can move the gradients at and beside Au. In our tests it moved some heavy elements' by next to nothing, and Bi's in Bi₂Se₃ by over half.", "The remaining notes are on the crystal's structure and ground state.", "A measured crystal that otherwise matches it is reported with a distortion to a lower symmetry, which the calculated one lacks."], "caution": "Some of these results are doubtful; see the notes after them.", "values": {"sites": {"Y": {"Vzz_1e21_V_per_m2": -0.38, "asymmetry": 0.0}, "Au": {"Vzz_1e21_V_per_m2": 35.2, "asymmetry": 0.0, "Vzz_axis": "along c", "isotope": "197Au", "quadrupole_coupling_size_MHz": 465, "highest_NQR_line_MHz": 233}, "Si": {"Vzz_1e21_V_per_m2": -0.71, "asymmetry": 0.0}}}, "structure": {"cell": {"a": 4.248, "c": 7.941}, "sites": [["Y", "2a", 0, 0, 0], ["Au", "2c", "1/3", "2/3", 0.25], ["Si", "2d", "1/3", "2/3", 0.75]], "relaxed_in": "r²SCAN", "starting_structure": "a calculated one from the Open Quantum Materials Database"}, "ground_state": {"method": "r²SCAN", "program": "dft", "energy_above_hull_meV_per_atom": 0, "magnetic_order": "none"}, "notes_on_the_results": {"notes": ["By Löwdin's projections in the DFT code, Au's d orbitals hold 9.52 electrons, and dxy + dx²−y² − (dxz + dyz)/2 − dz² is −0.09, with z along the axis of Vzz. These counts move charge from anions to cations, so they compare only between sites with like neighbours, and to about 0.03 electron. A positive imbalance makes Vzz more positive, but uneven p orbitals, which aren't counted, often outweigh it.", "The gradient at Au is less sure than the known error says. Those of linear gold(I) were 11 to 38% too small, and those of square-planar gold(III) up to 1.9 mm/s off, most of all where the measured one is near zero.", "At Y and Si, a coarser mesh of k-points may change the gradient by up to a quarter, or by 0.04 × 10²¹ V/m² where it is small."]}, "run_times": {"this_property": ["r²SCAN single point with electric field gradients (6 atoms, 3,971 k-points): 20 s on 4 vCPUs (Intel Xeon).", "r²SCAN single point with electric field gradients on a coarser k-mesh as a check (6 atoms, 1,800 k-points): 10 s on 4 vCPUs (AMD EPYC).", "r²SCAN single point (6 atoms, 1,008 k-points): 11 s on 4 vCPUs (AMD EPYC).", "Together these used 2.7 vCPU-minutes."]}}